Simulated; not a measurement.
{"formula": "Cu4In3AlSe8", "space_group": "P1", "property": "Raman spectrum", "method": {"name": "harmonic modes at Γ, from force constants, Born charges and Raman tensors by perturbation theory in r²SCAN, with Placzek's formula for a powder's areas at 532 nm and 300 K, off resonance", "program": "The DFT code, with our own scripts for the modes, their symmetries and their areas", "known_error": "In our tests on 40 insulators, half of 110 measured Raman lines were met within 1.4%, and nine in ten within 7%."}, "notes": ["Strongest means of largest area. Widths aren't calculated, and a narrow line may stand taller.", "Only a few kinds of bond are examined in naming a mode's motion, so it may also stretch others.", "Copper's filled 3d levels lie too high in r²SCAN, which often makes the gap far too narrow, so the electrons' response may be several times too large.", "Stability away from Γ wasn't calculated.", "The remaining notes are on the crystal's structure and ground state.", "r²SCAN puts Cu's and Ag's filled d levels too high, so such a compound's gap is typically 0.6 to 1.1 eV too narrow, and can close."], "caution": "Some of these results are doubtful; see the notes after them.", "values": {"lines_allowed_by_symmetry": 45, "strongest_line_cm-1": null, "strongest_line_percent_of_area": null, "strongest_line_efficiency_1e-9_per_cm_per_sr": null, "total_efficiency_1e-9_per_cm_per_sr": null, "lines": [{"frequency_cm-1": 50, "symmetry": "A", "area_percent_of_strongest": null, "kinetic_energy_and_motion": "In 42%, Se 39%, Cu 18%"}, {"frequency_cm-1": 51, "symmetry": "A", "area_percent_of_strongest": null, "kinetic_energy_and_motion": "Cu 44%, Se 43%"}, {"frequency_cm-1": 58, "symmetry": "A", "area_percent_of_strongest": null, "kinetic_energy_and_motion": "Cu 42%, Se 34%, In 24%"}, {"frequency_cm-1": 59, "symmetry": "A", "area_percent_of_strongest": null, "kinetic_energy_and_motion": "Cu 43%, Se 34%, In 23%"}, {"frequency_cm-1": 59, "symmetry": "A", "area_percent_of_strongest": null, "kinetic_energy_and_motion": "Cu 47%, Se 35%, In 18%"}, {"frequency_cm-1": 61, "symmetry": "A", "area_percent_of_strongest": null, "kinetic_energy_and_motion": "Cu 39%, Se 35%, In 26%"}, {"frequency_cm-1": 63, "symmetry": "A", "area_percent_of_strongest": null, "kinetic_energy_and_motion": "Cu 35%, Se 34%, In 30%"}, {"frequency_cm-1": 65, "symmetry": "A", "area_percent_of_strongest": null, "kinetic_energy_and_motion": "In 41%, Se 32%, Cu 26%"}, {"frequency_cm-1": 70, "symmetry": "A", "area_percent_of_strongest": null, "kinetic_energy_and_motion": "In 37%, Cu 34%, Se 29%"}, {"frequency_cm-1": 75, "symmetry": "A", "area_percent_of_strongest": null, "kinetic_energy_and_motion": "In 44%, Se 31%, Cu 25%"}, {"frequency_cm-1": 77, "symmetry": "A", "area_percent_of_strongest": null, "kinetic_energy_and_motion": "In 39%, Se 30%, Cu 30%"}, {"frequency_cm-1": 84, "symmetry": "A", "area_percent_of_strongest": null, "kinetic_energy_and_motion": "In 33%, Se 32%, Cu 31%"}, {"frequency_cm-1": 88, "symmetry": "A", "area_percent_of_strongest": null, "kinetic_energy_and_motion": "Cu 37%, Se 37%, In 18%"}, {"frequency_cm-1": 90, "symmetry": "A", "area_percent_of_strongest": null, "kinetic_energy_and_motion": "Cu 53%, Se 33%"}, {"frequency_cm-1": 112, "symmetry": "A", "area_percent_of_strongest": null, "kinetic_energy_and_motion": "Se 39%, Cu 36%, In 21%"}, {"frequency_cm-1": 115, "symmetry": "A", "area_percent_of_strongest": null, "kinetic_energy_and_motion": "Cu 42%, Se 42%"}, {"frequency_cm-1": 135, "symmetry": "A", "area_percent_of_strongest": null, "kinetic_energy_and_motion": "Cu 61%, In 22%, Se 16%; stretches Cu–Se"}, {"frequency_cm-1": 138, "symmetry": "A", "area_percent_of_strongest": null, "kinetic_energy_and_motion": "Cu 69%, In 18%; stretches Cu–Se"}, {"frequency_cm-1": 142, "symmetry": "A", "area_percent_of_strongest": null, "kinetic_energy_and_motion": "Cu 62%, Se 24%; stretches Cu–Se"}, {"frequency_cm-1": 145, "symmetry": "A", "area_percent_of_strongest": null, "kinetic_energy_and_motion": "Cu 55%, Se 32%; stretches Cu–Se"}, {"frequency_cm-1": 159, "symmetry": "A", "area_percent_of_strongest": null, "kinetic_energy_and_motion": "Cu 46%, Se 33%, In 18%; stretches Cu–Se"}, {"frequency_cm-1": 169, "symmetry": "A", "area_percent_of_strongest": null, "kinetic_energy_and_motion": "Se 95%; stretches Cu–Se"}, {"frequency_cm-1": 172, "symmetry": "A", "area_percent_of_strongest": null, "kinetic_energy_and_motion": "Se 96%"}, {"frequency_cm-1": 174, "symmetry": "A", "area_percent_of_strongest": null, "kinetic_energy_and_motion": "Se 80%, Cu 19%; stretches Cu–Se"}, {"frequency_cm-1": 175, "symmetry": "A", "area_percent_of_strongest": null, "kinetic_energy_and_motion": "Se 72%, Cu 27%; stretches Cu–Se"}, {"frequency_cm-1": 177, "symmetry": "A", "area_percent_of_strongest": null, "kinetic_energy_and_motion": "Se 69%, Cu 28%; stretches Cu–Se"}, {"frequency_cm-1": 179, "symmetry": "A", "area_percent_of_strongest": null, "kinetic_energy_and_motion": "Se 61%, Cu 33%; stretches Cu–Se"}, {"frequency_cm-1": 181, "symmetry": "A", "area_percent_of_strongest": null, "kinetic_energy_and_motion": "Se 68%, Cu 29%; stretches Cu–Se"}, {"frequency_cm-1": 182, "symmetry": "A", "area_percent_of_strongest": null, "kinetic_energy_and_motion": "Se 72%, Cu 25%; stretches Cu–Se"}, {"frequency_cm-1": 184, "symmetry": "A", "area_percent_of_strongest": null, "kinetic_energy_and_motion": "Se 71%, Cu 26%; stretches Cu–Se"}, {"frequency_cm-1": 185, "symmetry": "A", "area_percent_of_strongest": null, "kinetic_energy_and_motion": "Se 68%, Cu 29%; stretches Cu–Se"}, {"frequency_cm-1": 186, "symmetry": "A", "area_percent_of_strongest": null, "kinetic_energy_and_motion": "Se 73%, Cu 24%; stretches Cu–Se"}, {"frequency_cm-1": 195, "symmetry": "A", "area_percent_of_strongest": null, "kinetic_energy_and_motion": "Se 96%"}, {"frequency_cm-1": 202, "symmetry": "A", "area_percent_of_strongest": null, "kinetic_energy_and_motion": "Se 69%, In 29%"}, {"frequency_cm-1": 205, "symmetry": "A", "area_percent_of_strongest": null, "kinetic_energy_and_motion": "Se 65%, In 33%"}, {"frequency_cm-1": 205, "symmetry": "A", "area_percent_of_strongest": null, "kinetic_energy_and_motion": "Se 64%, In 34%"}, {"frequency_cm-1": 205, "symmetry": "A", "area_percent_of_strongest": null, "kinetic_energy_and_motion": "Se 66%, In 32%"}, {"frequency_cm-1": 211, "symmetry": "A", "area_percent_of_strongest": null, "kinetic_energy_and_motion": "Se 67%, In 32%"}, {"frequency_cm-1": 212, "symmetry": "A", "area_percent_of_strongest": null, "kinetic_energy_and_motion": "Se 66%, In 32%"}, {"frequency_cm-1": 214, "symmetry": "A", "area_percent_of_strongest": null, "kinetic_energy_and_motion": "Se 71%, In 26%"}, {"frequency_cm-1": 218, "symmetry": "A", "area_percent_of_strongest": null, "kinetic_energy_and_motion": "Se 68%, In 30%"}, {"frequency_cm-1": 219, "symmetry": "A", "area_percent_of_strongest": null, "kinetic_energy_and_motion": "Se 65%, In 33%"}, {"frequency_cm-1": 331, "symmetry": "A", "area_percent_of_strongest": null, "kinetic_energy_and_motion": "Al 82%, Se 17%; stretches Al–Se"}, {"frequency_cm-1": 342, "symmetry": "A", "area_percent_of_strongest": null, "kinetic_energy_and_motion": "Al 82%, Se 18%; stretches Al–Se"}, {"frequency_cm-1": 346, "symmetry": "A", "area_percent_of_strongest": null, "kinetic_energy_and_motion": "Al 82%, Se 17%; stretches Al–Se"}], "optical_modes_by_where_symmetry_allows_them": {"Raman and infrared": "45A"}, "mean_electronic_permittivity": 10.07}, "structure": {"cell": {"a": 5.749, "b": 7.049, "c": 10.761, "alpha": 90.12, "beta": 74.51, "gamma": 65.94}, "sites": [["Cu", "1a", 0, 0, 0], ["Cu", "1a", 0.1216, 0.1317, 0.6359], ["Cu", "1a", 0.4911, 0.5154, 0.5113], ["Cu", "1a", 0.6203, 0.6337, 0.1257], ["In", "1a", 0.2436, 0.2579, 0.2559], ["In", "1a", 0.3764, 0.3822, 0.8757], ["In", "1a", 0.8658, 0.8826, 0.3855], ["Al", "1a", 0.7485, 0.7571, 0.7556], ["Se", "1a", 0.0646, 0.8212, 0.5824], ["Se", "1a", 0.192, 0.929, 0.1792], ["Se", "1a", 0.3131, 0.0494, 0.815], ["Se", "1a", 0.4141, 0.2142, 0.461], ["Se", "1a", 0.5906, 0.3169, 0.0656], ["Se", "1a", 0.7085, 0.4501, 0.6821], ["Se", "1a", 0.7719, 0.5723, 0.317], ["Se", "1a", 0.912, 0.7076, 0.9435]], "relaxed_in": "r²SCAN", "starting_structure": "a calculated one from the Materials Project"}, "ground_state": {"method": "r²SCAN", "program": "dft", "energy_above_hull_meV_per_atom": 3, "magnetic_order": "none"}, "notes_on_the_results": {"notes": ["In r²SCAN the least direct gap is only 0.32 eV, under our limit of 0.7 eV, below which a response of third order depends strongly on the gap, and may not be converged. So the lines' areas are unsettled, and nothing that rests on them counts as a value.", "Its lines under 50 cm⁻¹ aren't counted among the strongest, in the shares or in the efficiencies. They lie close to the laser's own line, and their areas go nearly as the inverse square of an unsure frequency. As calculated, and in percent of the strongest line above 50 cm⁻¹, the area is under 1 at 50 cm⁻¹.", "By the unsettled areas, the line of largest area above 50 cm⁻¹, at 172 cm⁻¹ and of symmetry A, has an efficiency of 39290 × 10⁻⁹ per cm and steradian, and 52% of the area of all the transverse lines above 50 cm⁻¹. Together, they have 75581 × 10⁻⁹ per cm and steradian.", "A spectrum might not resolve the strongest and the line at 173.7 cm⁻¹. As one line, they would have an efficiency of 49997 × 10⁻⁹ per cm and steradian, but only vibrations that symmetry makes equal count as one line here.", "In the vibration at 172 cm⁻¹, with the largest move of an atom taken as 0.1 Å, the first-order changes of length include −0.01 to +0.08 Å for Cu–Se (2.41 to 2.44 Å long, and changing most at 2.42), −0.02 Å for Al–Se (2.42 Å long) and −0.07 to 0.00 Å for In–Se (2.60 to 2.62 Å long).", "For the three strongest lines above 50 cm⁻¹ by the unsettled areas, the sites with at least 15% of the kinetic energy are: Se5 (23%), Se8 (17%) and Se3 (16%) in the A line at 172 cm⁻¹; Se1 (20%) in the A line at 174 cm⁻¹; Se4 (17%) in the A line at 179 cm⁻¹. An element's sites are numbered in the structure's order.", "With a least direct gap of only 0.32 eV in r²SCAN, the Raman strengths are rough, and in our test a gap of 1.2 eV gave ZnO the wrong strongest line. They grow fast as a gap narrows, so any error in the gap shows in them, and a laser of 2.33 eV that is near the real gap, or above it, gives other strengths, by resonance.", "Polar modes are given at their transverse frequencies, with only the Raman area that is scattered within about 15 cm⁻¹ of those. Their longitudinal and oblique waves scatter at other frequencies, up to 352 cm⁻¹, and are left out of the lines, the total and the shares."]}, "run_times": {"this_property": ["r²SCAN DFPT Γ-point phonons, permittivity and Born charges with their ground state (16 atoms, 120 k-points, further k-points of its own for the field's response): 12 min on 16 vCPUs (AMD EPYC).", "r²SCAN DFPT Raman tensors and χ⁽²⁾ with their ground state (16 atoms, 48 k-points, 192-point k-mesh for the density and further k-points of its own for the field's response): 2.9 h on 16 vCPUs (Intel Xeon).", "Together these used 50 vCPU-hours."]}}